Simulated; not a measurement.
{"series": "A molecule breaks one of a surface atom's bonds (the proton's relay: none; the surface: amorphous SiO₂ with 1.4 free OH per nm²; the site: 1; the bond: to *O (a back bond); the atom's end groups: F; the atom's bonds to the solid: 3)", "what_changes": "the etchant", "about": "These values are gathered from the members' own records, and the series may have further members that aren't given here. A pair of members is compared in the methods that have both. The methods disagree on it if two put it in opposite orders, each by more than any stated margin, and it's otherwise too close to tell if one is within that margin. Signs are counted likewise. A percentage is null where the mean size is within the margin. Agreement between methods doesn't show that they're right.", "quantities": [{"quantity": "the barrier from the lowest earlier minimum on the surface to the saddle, in eV", "methods_and_checks": ["Plane-wave PAW DFT on slabs in VASP 6.6.1, with no zero-point terms. A learned potential proposed the structures, r²SCAN+rVV10 converged them, and any other method is a single point on those. Where 17 saddles from the same search were set against experiments, mostly for small molecules on silicon and metals, r²SCAN+rVV10's energy from the gas was off by 0.38 eV on average (70% of their mean size), and too low in 16. Against seven measured activation energies of eliminations from silanes, halodisilanes and germanes in the gas, r²SCAN+rVV10 with zero-point terms was off by 0.18 eV on average (8%), and missed our mark on the changes between like reactions (0.28 eV off, or about 100% of their mean size). On those molecules ωB97M-V (7%) and CCSD(T) (5%) met our marks. The highest step of one atom's removal didn't predict the measured activation energies of eight whole etches of Si and SiO₂, and missed our mark. Three of those, all by halogens or their atoms, had a stage for which no path to a stable product was found, and the other five were off by 0.8 eV on average (about 80%). These checks, and any counts of repeated searches, are from calculations in our DFT code, another code. The quickest 26 of 28 steps that were searched afresh in both codes had the same sort of outcome, though in one a search found only a part of the path. Their r²SCAN+rVV10 barriers and other energies differed by a mean 0.018 eV (under 2%), and by at most 0.05 eV but for two reaction energies (0.13 and 0.28 eV), whose searches probably found different products. The other 2 weren't compared. RPBE has no dispersion term, so can put a state that dispersion binds, as it does a large adsorbed molecule, far too high. The methods' agreement is therefore also counted without it. A value “on a cluster” is a hybrid's on the slab, corrected to the named method on a cluster that is cut from it, and so isn't independent of that hybrid's."], "members": [{"member": "Cl₂", "note": "Its value was withheld."}, {"member": "HCl", "note": "Its own record lists a doubt. It counts from an adsorbed form off the path, in which the gas lies 5.2 Å from the nearest of the surface's reacting atoms, and 0.10 eV of it in r²SCAN+rVV10 is only the rise from there to the path's start.", "r²SCAN+rVV10": 0.88, "CCSD(T) on a cluster": 1.16, "HSE06-D3(BJ)": 0.97, "rev-vdW-DF2": 0.94, "RPBE": 1.29, "ωB97M-V on a cluster": 1.04}, {"member": "HF", "note": "Its own record lists a doubt.", "r²SCAN+rVV10": 0.76, "CCSD(T) on a cluster": 1.01, "HSE06-D3(BJ)": 0.87, "rev-vdW-DF2": 0.77, "RPBE": 1.03, "ωB97M-V on a cluster": 0.88}, {"member": "H₂O", "note": "Its own record lists a doubt.", "r²SCAN+rVV10": 0.69, "HSE06-D3(BJ)": 0.72, "rev-vdW-DF2": 0.72, "RPBE": 0.7, "ωB97M-V on a cluster": 0.77}], "agreement": {"margin": 0.03, "all methods but CCSD(T) on a cluster and RPBE and ωB97M-V on a cluster": {"on_each_member's_sign": {"agree": 3, "disagree": 0}, "on_each_pair's_order": {"agree": 3, "disagree": 0}}, "all methods": {"on_each_member's_sign": {"agree": 3, "disagree": 0}, "on_each_pair's_order": {"agree": 3, "disagree": 0}}, "HSE06-D3(BJ) against r²SCAN+rVV10": {"on_each_member's_sign": {"agree": 3, "disagree": 0}, "on_each_pair's_order": {"agree": 3, "disagree": 0}, "mean_difference": 0.0767, "mean_absolute_difference_as_percent_of_the_mean_size": 9.9, "mean_absolute_difference_in_changes_between_members_as_percent_of_their_mean_size": 42.1}, "rev-vdW-DF2 against r²SCAN+rVV10": {"on_each_member's_sign": {"agree": 3, "disagree": 0}, "on_each_pair's_order": {"agree": 3, "disagree": 0}, "mean_difference": 0.0333, "mean_absolute_difference_as_percent_of_the_mean_size": 4.3, "mean_absolute_difference_in_changes_between_members_as_percent_of_their_mean_size": 26.3}, "RPBE against r²SCAN+rVV10": {"on_each_member's_sign": {"agree": 3, "disagree": 0}, "on_each_pair's_order": {"agree": 3, "disagree": 0}, "mean_difference": 0.23, "mean_absolute_difference_as_percent_of_the_mean_size": 29.6, "mean_absolute_difference_in_changes_between_members_as_percent_of_their_mean_size": 210.5}, "ωB97M-V on a cluster against r²SCAN+rVV10": {"on_each_member's_sign": {"agree": 3, "disagree": 0}, "on_each_pair's_order": {"agree": 3, "disagree": 0}, "mean_difference": 0.12, "mean_absolute_difference_as_percent_of_the_mean_size": 15.5, "mean_absolute_difference_in_changes_between_members_as_percent_of_their_mean_size": 42.1}, "CCSD(T) on a cluster against r²SCAN+rVV10": {"on_each_member's_sign": {"agree": 2, "disagree": 0}, "on_each_pair's_order": {"agree": 1, "disagree": 0}, "mean_difference": 0.265, "mean_absolute_difference_as_percent_of_the_mean_size": 32.3, "mean_absolute_difference_in_changes_between_members_as_percent_of_their_mean_size": 25.0}}}, {"quantity": "the largest rise on the whole way from the reactants to the products, any desorption included, in eV", "methods_and_checks": ["Plane-wave PAW DFT on slabs in VASP 6.6.1, with no zero-point terms. A learned potential proposed the structures, r²SCAN+rVV10 converged them, and any other method is a single point on those. Where 17 saddles from the same search were set against experiments, mostly for small molecules on silicon and metals, r²SCAN+rVV10's energy from the gas was off by 0.38 eV on average (70% of their mean size), and too low in 16. Against seven measured activation energies of eliminations from silanes, halodisilanes and germanes in the gas, r²SCAN+rVV10 with zero-point terms was off by 0.18 eV on average (8%), and missed our mark on the changes between like reactions (0.28 eV off, or about 100% of their mean size). On those molecules ωB97M-V (7%) and CCSD(T) (5%) met our marks. The highest step of one atom's removal didn't predict the measured activation energies of eight whole etches of Si and SiO₂, and missed our mark. Three of those, all by halogens or their atoms, had a stage for which no path to a stable product was found, and the other five were off by 0.8 eV on average (about 80%). These checks, and any counts of repeated searches, are from calculations in our DFT code, another code. The quickest 26 of 28 steps that were searched afresh in both codes had the same sort of outcome, though in one a search found only a part of the path. Their r²SCAN+rVV10 barriers and other energies differed by a mean 0.018 eV (under 2%), and by at most 0.05 eV but for two reaction energies (0.13 and 0.28 eV), whose searches probably found different products. The other 2 weren't compared. RPBE has no dispersion term, so can put a state that dispersion binds, as it does a large adsorbed molecule, far too high. The methods' agreement is therefore also counted without it. A value “on a cluster” is a hybrid's on the slab, corrected to the named method on a cluster that is cut from it, and so isn't independent of that hybrid's."], "members": [{"member": "Cl₂", "note": "Its value was withheld."}, {"member": "HCl", "note": "Its own record lists a doubt. It counts from an adsorbed form off the path, in which the gas lies 5.2 Å from the nearest of the surface's reacting atoms, and 0.10 eV of it in r²SCAN+rVV10 is only the rise from there to the path's start.", "r²SCAN+rVV10": 0.88, "CCSD(T) on a cluster": 1.16, "HSE06-D3(BJ)": 0.97, "rev-vdW-DF2": 0.94, "RPBE": 1.3, "ωB97M-V on a cluster": 1.04}, {"member": "HF", "note": "Its own record lists a doubt.", "r²SCAN+rVV10": 0.76, "CCSD(T) on a cluster": 1.01, "HSE06-D3(BJ)": 0.87, "rev-vdW-DF2": 0.77, "RPBE": 1.03, "ωB97M-V on a cluster": 0.88}, {"member": "H₂O", "note": "Its own record lists a doubt.", "r²SCAN+rVV10": 0.69, "HSE06-D3(BJ)": 0.72, "rev-vdW-DF2": 0.72, "RPBE": 0.7, "ωB97M-V on a cluster": 0.77}], "agreement": {"margin": 0.03, "all methods but CCSD(T) on a cluster and RPBE and ωB97M-V on a cluster": {"on_each_member's_sign": {"agree": 3, "disagree": 0}, "on_each_pair's_order": {"agree": 3, "disagree": 0}}, "all methods": {"on_each_member's_sign": {"agree": 3, "disagree": 0}, "on_each_pair's_order": {"agree": 3, "disagree": 0}}, "HSE06-D3(BJ) against r²SCAN+rVV10": {"on_each_member's_sign": {"agree": 3, "disagree": 0}, "on_each_pair's_order": {"agree": 3, "disagree": 0}, "mean_difference": 0.0767, "mean_absolute_difference_as_percent_of_the_mean_size": 9.9, "mean_absolute_difference_in_changes_between_members_as_percent_of_their_mean_size": 42.1}, "rev-vdW-DF2 against r²SCAN+rVV10": {"on_each_member's_sign": {"agree": 3, "disagree": 0}, "on_each_pair's_order": {"agree": 3, "disagree": 0}, "mean_difference": 0.0333, "mean_absolute_difference_as_percent_of_the_mean_size": 4.3, "mean_absolute_difference_in_changes_between_members_as_percent_of_their_mean_size": 26.3}, "RPBE against r²SCAN+rVV10": {"on_each_member's_sign": {"agree": 3, "disagree": 0}, "on_each_pair's_order": {"agree": 3, "disagree": 0}, "mean_difference": 0.233, "mean_absolute_difference_as_percent_of_the_mean_size": 30.0, "mean_absolute_difference_in_changes_between_members_as_percent_of_their_mean_size": 215.8}, "ωB97M-V on a cluster against r²SCAN+rVV10": {"on_each_member's_sign": {"agree": 3, "disagree": 0}, "on_each_pair's_order": {"agree": 3, "disagree": 0}, "mean_difference": 0.12, "mean_absolute_difference_as_percent_of_the_mean_size": 15.5, "mean_absolute_difference_in_changes_between_members_as_percent_of_their_mean_size": 42.1}, "CCSD(T) on a cluster against r²SCAN+rVV10": {"on_each_member's_sign": {"agree": 2, "disagree": 0}, "on_each_pair's_order": {"agree": 1, "disagree": 0}, "mean_difference": 0.265, "mean_absolute_difference_as_percent_of_the_mean_size": 32.3, "mean_absolute_difference_in_changes_between_members_as_percent_of_their_mean_size": 25.0}}}, {"quantity": "the saddle's energy from the gas, in eV", "methods_and_checks": ["Plane-wave PAW DFT on slabs in VASP 6.6.1, with no zero-point terms. A learned potential proposed the structures, r²SCAN+rVV10 converged them, and any other method is a single point on those. Where 17 saddles from the same search were set against experiments, mostly for small molecules on silicon and metals, r²SCAN+rVV10's energy from the gas was off by 0.38 eV on average (70% of their mean size), and too low in 16. Against seven measured activation energies of eliminations from silanes, halodisilanes and germanes in the gas, r²SCAN+rVV10 with zero-point terms was off by 0.18 eV on average (8%), and missed our mark on the changes between like reactions (0.28 eV off, or about 100% of their mean size). On those molecules ωB97M-V (7%) and CCSD(T) (5%) met our marks. The highest step of one atom's removal didn't predict the measured activation energies of eight whole etches of Si and SiO₂, and missed our mark. Three of those, all by halogens or their atoms, had a stage for which no path to a stable product was found, and the other five were off by 0.8 eV on average (about 80%). These checks, and any counts of repeated searches, are from calculations in our DFT code, another code. The quickest 26 of 28 steps that were searched afresh in both codes had the same sort of outcome, though in one a search found only a part of the path. Their r²SCAN+rVV10 barriers and other energies differed by a mean 0.018 eV (under 2%), and by at most 0.05 eV but for two reaction energies (0.13 and 0.28 eV), whose searches probably found different products. The other 2 weren't compared. RPBE has no dispersion term, so can put a state that dispersion binds, as it does a large adsorbed molecule, far too high. The methods' agreement is therefore also counted without it. A value “on a cluster” is a hybrid's on the slab, corrected to the named method on a cluster that is cut from it, and so isn't independent of that hybrid's."], "members": [{"member": "Cl₂", "note": "Its value was withheld."}, {"member": "HCl", "note": "Its own record lists a doubt.", "r²SCAN+rVV10": 0.46, "CCSD(T) on a cluster": 0.76, "HSE06-D3(BJ)": 0.55, "rev-vdW-DF2": 0.55, "RPBE": 1.3, "ωB97M-V on a cluster": 0.63}, {"member": "HF", "note": "Its own record lists a doubt.", "r²SCAN+rVV10": 0.28, "CCSD(T) on a cluster": 0.61, "HSE06-D3(BJ)": 0.46, "rev-vdW-DF2": 0.37, "RPBE": 0.88, "ωB97M-V on a cluster": 0.48}, {"member": "H₂O", "note": "Its own record lists a doubt.", "r²SCAN+rVV10": -0.07, "HSE06-D3(BJ)": 0.04, "rev-vdW-DF2": 0.03, "RPBE": 0.63, "ωB97M-V on a cluster": 0.08}], "agreement": {"margin": 0.03, "all methods but CCSD(T) on a cluster and RPBE and ωB97M-V on a cluster": {"on_each_member's_sign": {"agree": 2, "disagree": 1}, "on_each_pair's_order": {"agree": 3, "disagree": 0}}, "all methods": {"on_each_member's_sign": {"agree": 2, "disagree": 1}, "on_each_pair's_order": {"agree": 3, "disagree": 0}}, "HSE06-D3(BJ) against r²SCAN+rVV10": {"on_each_member's_sign": {"agree": 2, "disagree": 1}, "on_each_pair's_order": {"agree": 3, "disagree": 0}, "mean_difference": 0.127, "mean_absolute_difference_as_percent_of_the_mean_size": 46.9, "mean_absolute_difference_in_changes_between_members_as_percent_of_their_mean_size": 17.0}, "rev-vdW-DF2 against r²SCAN+rVV10": {"on_each_member's_sign": {"agree": 2, "disagree": 0, "too_close_to_tell": 1}, "on_each_pair's_order": {"agree": 3, "disagree": 0}, "mean_difference": 0.0933, "mean_absolute_difference_as_percent_of_the_mean_size": 34.6, "mean_absolute_difference_in_changes_between_members_as_percent_of_their_mean_size": 1.9}, "RPBE against r²SCAN+rVV10": {"on_each_member's_sign": {"agree": 2, "disagree": 1}, "on_each_pair's_order": {"agree": 3, "disagree": 0}, "mean_difference": 0.713, "mean_absolute_difference_as_percent_of_the_mean_size": 264.2, "mean_absolute_difference_in_changes_between_members_as_percent_of_their_mean_size": 45.3}, "ωB97M-V on a cluster against r²SCAN+rVV10": {"on_each_member's_sign": {"agree": 2, "disagree": 1}, "on_each_pair's_order": {"agree": 3, "disagree": 0}, "mean_difference": 0.173, "mean_absolute_difference_as_percent_of_the_mean_size": 64.2, "mean_absolute_difference_in_changes_between_members_as_percent_of_their_mean_size": 9.4}, "CCSD(T) on a cluster against r²SCAN+rVV10": {"on_each_member's_sign": {"agree": 2, "disagree": 0}, "on_each_pair's_order": {"agree": 1, "disagree": 0}, "mean_difference": 0.315, "mean_absolute_difference_as_percent_of_the_mean_size": 85.1, "mean_absolute_difference_in_changes_between_members_as_percent_of_their_mean_size": 16.7}}}, {"quantity": "the adsorption energy, in eV", "methods_and_checks": ["Plane-wave PAW DFT on slabs in VASP 6.6.1, with no zero-point terms. A learned potential proposed the structures, r²SCAN+rVV10 converged them, and any other method is a single point on those. Where 17 saddles from the same search were set against experiments, mostly for small molecules on silicon and metals, r²SCAN+rVV10's energy from the gas was off by 0.38 eV on average (70% of their mean size), and too low in 16. Against seven measured activation energies of eliminations from silanes, halodisilanes and germanes in the gas, r²SCAN+rVV10 with zero-point terms was off by 0.18 eV on average (8%), and missed our mark on the changes between like reactions (0.28 eV off, or about 100% of their mean size). On those molecules ωB97M-V (7%) and CCSD(T) (5%) met our marks. The highest step of one atom's removal didn't predict the measured activation energies of eight whole etches of Si and SiO₂, and missed our mark. Three of those, all by halogens or their atoms, had a stage for which no path to a stable product was found, and the other five were off by 0.8 eV on average (about 80%). These checks, and any counts of repeated searches, are from calculations in our DFT code, another code. The quickest 26 of 28 steps that were searched afresh in both codes had the same sort of outcome, though in one a search found only a part of the path. Their r²SCAN+rVV10 barriers and other energies differed by a mean 0.018 eV (under 2%), and by at most 0.05 eV but for two reaction energies (0.13 and 0.28 eV), whose searches probably found different products. The other 2 weren't compared. RPBE has no dispersion term, so can put a state that dispersion binds, as it does a large adsorbed molecule, far too high. The methods' agreement is therefore also counted without it. A value “on a cluster” is a hybrid's on the slab, corrected to the named method on a cluster that is cut from it, and so isn't independent of that hybrid's."], "members": [{"member": "Cl₂", "note": "Its own record lists a doubt.", "r²SCAN+rVV10": -0.37, "CCSD(T) on a cluster": -0.35, "HSE06-D3(BJ)": -0.37, "rev-vdW-DF2": -0.34, "RPBE": 0.09, "ωB97M-V on a cluster": -0.35}, {"member": "HCl", "note": "Its own record lists a doubt.", "r²SCAN+rVV10": -0.42, "CCSD(T) on a cluster": -0.4, "HSE06-D3(BJ)": -0.42, "rev-vdW-DF2": -0.38, "RPBE": 0.12, "ωB97M-V on a cluster": -0.41}, {"member": "HF", "note": "Its own record lists a doubt.", "r²SCAN+rVV10": -0.47, "CCSD(T) on a cluster": -0.4, "HSE06-D3(BJ)": -0.4, "rev-vdW-DF2": -0.41, "RPBE": -0.14, "ωB97M-V on a cluster": -0.4}, {"member": "H₂O", "note": "Its own record lists a doubt.", "r²SCAN+rVV10": -0.77, "HSE06-D3(BJ)": -0.68, "rev-vdW-DF2": -0.69, "RPBE": -0.06, "ωB97M-V on a cluster": -0.69}], "agreement": {"margin": 0.03, "all methods but CCSD(T) on a cluster and RPBE and ωB97M-V on a cluster": {"on_each_member's_sign": {"agree": 4, "disagree": 0}, "on_each_pair's_order": {"agree": 4, "disagree": 0, "too_close_to_tell": 2}}, "all methods": {"on_each_member's_sign": {"agree": 2, "disagree": 2}, "on_each_pair's_order": {"agree": 2, "disagree": 1, "too_close_to_tell": 3}}, "HSE06-D3(BJ) against r²SCAN+rVV10": {"on_each_member's_sign": {"agree": 4, "disagree": 0}, "on_each_pair's_order": {"agree": 4, "disagree": 0, "too_close_to_tell": 2}, "mean_difference": 0.04, "mean_absolute_difference_as_percent_of_the_mean_size": 7.9, "mean_absolute_difference_in_changes_between_members_as_percent_of_their_mean_size": 27.2}, "rev-vdW-DF2 against r²SCAN+rVV10": {"on_each_member's_sign": {"agree": 4, "disagree": 0}, "on_each_pair's_order": {"agree": 5, "disagree": 0, "too_close_to_tell": 1}, "mean_difference": 0.0525, "mean_absolute_difference_as_percent_of_the_mean_size": 10.3, "mean_absolute_difference_in_changes_between_members_as_percent_of_their_mean_size": 13.6}, "RPBE against r²SCAN+rVV10": {"on_each_member's_sign": {"agree": 2, "disagree": 2}, "on_each_pair's_order": {"agree": 4, "disagree": 1, "too_close_to_tell": 1}, "mean_difference": 0.51, "mean_absolute_difference_as_percent_of_the_mean_size": 100.5, "mean_absolute_difference_in_changes_between_members_as_percent_of_their_mean_size": 97.6}, "ωB97M-V on a cluster against r²SCAN+rVV10": {"on_each_member's_sign": {"agree": 4, "disagree": 0}, "on_each_pair's_order": {"agree": 5, "disagree": 0, "too_close_to_tell": 1}, "mean_difference": 0.045, "mean_absolute_difference_as_percent_of_the_mean_size": 8.9, "mean_absolute_difference_in_changes_between_members_as_percent_of_their_mean_size": 20.8}, "CCSD(T) on a cluster against r²SCAN+rVV10": {"on_each_member's_sign": {"agree": 3, "disagree": 0}, "on_each_pair's_order": {"agree": 2, "disagree": 0, "too_close_to_tell": 1}, "mean_difference": 0.0367, "mean_absolute_difference_as_percent_of_the_mean_size": 8.7, "mean_absolute_difference_in_changes_between_members_as_percent_of_their_mean_size": 50.0}}}, {"quantity": "the reaction energy, in eV", "methods_and_checks": ["Plane-wave PAW DFT on slabs in VASP 6.6.1, with no zero-point terms. A learned potential proposed the structures, r²SCAN+rVV10 converged them, and any other method is a single point on those. Where 17 saddles from the same search were set against experiments, mostly for small molecules on silicon and metals, r²SCAN+rVV10's energy from the gas was off by 0.38 eV on average (70% of their mean size), and too low in 16. Against seven measured activation energies of eliminations from silanes, halodisilanes and germanes in the gas, r²SCAN+rVV10 with zero-point terms was off by 0.18 eV on average (8%), and missed our mark on the changes between like reactions (0.28 eV off, or about 100% of their mean size). On those molecules ωB97M-V (7%) and CCSD(T) (5%) met our marks. The highest step of one atom's removal didn't predict the measured activation energies of eight whole etches of Si and SiO₂, and missed our mark. Three of those, all by halogens or their atoms, had a stage for which no path to a stable product was found, and the other five were off by 0.8 eV on average (about 80%). These checks, and any counts of repeated searches, are from calculations in our DFT code, another code. The quickest 26 of 28 steps that were searched afresh in both codes had the same sort of outcome, though in one a search found only a part of the path. Their r²SCAN+rVV10 barriers and other energies differed by a mean 0.018 eV (under 2%), and by at most 0.05 eV but for two reaction energies (0.13 and 0.28 eV), whose searches probably found different products. The other 2 weren't compared. RPBE has no dispersion term, so can put a state that dispersion binds, as it does a large adsorbed molecule, far too high. The methods' agreement is therefore also counted without it. A value “on a cluster” is a hybrid's on the slab, corrected to the named method on a cluster that is cut from it, and so isn't independent of that hybrid's."], "members": [{"member": "Cl₂", "note": "Its own record lists a doubt. It's to the lowest product found. The path's own is -0.35 eV in r²SCAN+rVV10. ", "r²SCAN+rVV10": -0.51, "HSE06-D3(BJ)": -0.49, "rev-vdW-DF2": -0.24, "RPBE": 0.27}, {"member": "HCl", "note": "Its own record lists a doubt. It's to the lowest product found. The path's own is -1.20 eV in r²SCAN+rVV10.", "r²SCAN+rVV10": -1.31, "HSE06-D3(BJ)": -1.33, "rev-vdW-DF2": -1.07, "RPBE": -0.66}, {"member": "HF", "note": "Its own record lists a doubt. It's to the lowest product found. The path's own is -1.96 eV in r²SCAN+rVV10.", "r²SCAN+rVV10": -2.01, "HSE06-D3(BJ)": -1.93, "rev-vdW-DF2": -1.69, "RPBE": -1.38}, {"member": "H₂O", "note": "Its own record lists a doubt. It's to the lowest product found. The path's own is -1.76 eV in r²SCAN+rVV10.", "r²SCAN+rVV10": -1.81, "HSE06-D3(BJ)": -1.76, "rev-vdW-DF2": -1.49, "RPBE": -1.02}], "agreement": {"margin": 0.03, "all methods but RPBE": {"on_each_member's_sign": {"agree": 4, "disagree": 0}, "on_each_pair's_order": {"agree": 6, "disagree": 0}}, "all methods": {"on_each_member's_sign": {"agree": 3, "disagree": 1}, "on_each_pair's_order": {"agree": 6, "disagree": 0}}, "HSE06-D3(BJ) against r²SCAN+rVV10": {"on_each_member's_sign": {"agree": 4, "disagree": 0}, "on_each_pair's_order": {"agree": 6, "disagree": 0}, "mean_difference": 0.0325, "mean_absolute_difference_as_percent_of_the_mean_size": 3.0, "mean_absolute_difference_in_changes_between_members_as_percent_of_their_mean_size": 6.6}, "rev-vdW-DF2 against r²SCAN+rVV10": {"on_each_member's_sign": {"agree": 4, "disagree": 0}, "on_each_pair's_order": {"agree": 6, "disagree": 0}, "mean_difference": 0.287, "mean_absolute_difference_as_percent_of_the_mean_size": 20.4, "mean_absolute_difference_in_changes_between_members_as_percent_of_their_mean_size": 5.8}, "RPBE against r²SCAN+rVV10": {"on_each_member's_sign": {"agree": 3, "disagree": 1}, "on_each_pair's_order": {"agree": 6, "disagree": 0}, "mean_difference": 0.713, "mean_absolute_difference_as_percent_of_the_mean_size": 50.5, "mean_absolute_difference_in_changes_between_members_as_percent_of_their_mean_size": 12.2}}}]}